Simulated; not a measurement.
{"formula": "TlSrMnCl6", "space_group": "P-3", "property": "altermagnetism and spin splitting", "method": {"name": "r²SCAN+U+rVV10 (U = 1.7 eV on Mn)", "program": "dft", "known_error": "Its classing of a given order agreed with a second analysis for all 137 antiferromagnets in our tests, so it is as sure as the calculated order and structure."}, "notes": ["These values belong to the calculated collinear order, which may well not be the real one, and another order would have others.", "In the calculated order, spins are opposed in all of the Mn–Mn pairs at 6.86 Å and in none at 6.99 Å. The real crystal's pattern can be another.", "The values leave out spin–orbit coupling.", "The remaining notes are on the crystal's structure and ground state.", "In our tests on five chlorides and bromides, the gap in r²SCAN with a U was up to 1.5 eV too narrow.", "r²SCAN+U+rVV10 can choose the wrong magnetic order, or give one to a crystal that really has none."], "structure": {"cell": {"a": 6.986, "c": 11.94}, "sites": [["Tl", "1a", 0, 0, 0], ["Tl", "1b", 0, 0, 0.5], ["Sr", "2d", "1/3", "2/3", 0.2084], ["Mn", "2d", "1/3", "2/3", 0.7324], ["Cl", "6g", 0.0062, 0.3868, 0.6432], ["Cl", "6g", 0.066, 0.7173, 0.8846]], "relaxed_in": "r²SCAN+U+rVV10 (U = 1.7 eV on Mn)", "starting_structure": "a calculated one from the Alexandria database"}, "values": {"is_altermagnet": false, "largest_spin_moment_within_a_sphere_μB": 4.36}, "ground_state": {"method": "r²SCAN+U+rVV10", "program": "dft", "energy_above_hull_meV_per_atom": 83, "magnetic_order": "antiferromagnetic"}, "notes_on_the_results": {"notes": ["It isn't an altermagnet, since an inversion takes one spin's atoms to the other's, which makes the two spins' bands the same at every k-point. None of the orders that were searched is one.", "The remaining notes are on the crystal's structure and ground state.", "The crystal's relaxation began in space group P-31c with 18 atoms in the primitive cell, and didn't keep that symmetry.", "Against the structure on which the magnetic orders were first compared, the lowest one's relaxation shifts atoms by up to 0.50 Å."]}}